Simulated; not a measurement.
{"formula": "Ce(HCO2)3", "space_group": "R3m", "property": "Bader charges", "method": {"name": "r²SCAN+U (U = 1 eV on Ce), with Bader's analysis of the density", "program": "our DFT code", "known_error": "In our tests on over 100 crystals, our DFT code's and VASP's mean charges of an element differed by 0.01 e in the median, and by about 0.3 e at most, in perchlorates, where our DFT code's match a calculation with all the electrons."}, "notes": ["A Bader charge is not an oxidation state: in a salt it's usually smaller, and in an alloy it also counts how the atoms share the space.", "Our own script averages the atoms' charges, and gives any maximum of the density on a bond between two like atoms of a non-metal or metalloid to those atoms.", "The remaining notes are on the crystal's structure and ground state.", "In our tests on UO₂, CeO₂ and CeF₃, the gap in r²SCAN+U was about 1 to 3 eV too narrow (against the measured gaps in Chen and Kaltsoyannis, J. Phys. Chem. C 126, 11426, 2022; Lukens et al., Chemical Science, 2023; and Itoh et al., Journal of Luminescence, 2009).", "r²SCAN+U can choose the wrong magnetic order, or give one to a crystal that really has none."], "caution": "The crystal's structure or ground state is in some doubt; see the notes after the results.", "values": {"mean_charges_e": {"Ce": 2.33, "H": 0.12, "C": 1.68, "O": -1.29}, "mean_basin_volumes_Å3": {"Ce": 17.4, "H": 4.8, "C": 5.9, "O": 14.4}}, "structure": {"cell": {"a": 10.676, "c": 4.128}, "sites": [["Ce", "3a", 0, 0, 0], ["H", "9b", 0.1617, 0.8383, 0.461], ["C", "9b", 0.1804, 0.8196, 0.2085], ["O", "9b", 0.1345, 0.8655, 0.9859], ["O", "9b", 0.2482, 0.7518, 0.1637]], "relaxed_in": "r²SCAN+U (U = 1 eV on Ce)", "starting_structure": "a measured one from the Crystallography Open Database"}, "ground_state": {"method": "r²SCAN+U", "program": "our DFT code", "energy_above_hull_meV_per_atom": 121, "magnetic_order": "ferromagnetic", "kind_of_order_is_decided_in_this_method": false}, "notes_on_the_results": {"notes": ["The remaining notes are on the crystal's structure and ground state.", "The magnetic order is undecided, since the lowest states are too close to rank with confidence.", "The gap depends on the order: in r²SCAN+U and on the same k-points, another state, with opposed spins and no net moment, has a gap that is 0.07 eV wider."]}, "run_times": {"this_property": ["Our DFT code, r²SCAN+U single point with Bader charges (13 atoms, 320 k-points, spin-polarised): 25 s on 16 vCPUs (AMD EPYC)."]}}